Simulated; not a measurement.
{"property": "binding energies and charge levels of a defect pair", "host": "4H-SiC", "formula": "SiC", "space_group": "P6_3mc", "defect": "Cl on a site of C next to an interstitial H", "symbol": "Cl_C–H_i", "method": "The defects' values and the gaps are calculated by DFT, and not measured. The main ones are the hybrid HSE06's, with r²SCAN's beside them where those were obtained. The program is the DFT code, a plane-wave PAW code, at 420 eV, with one mean-value k-point in each supercell. In every functional the cell is held at r²SCAN's lattice, and the host's sites and the distances between them are r²SCAN's. At each charge r²SCAN relaxed many starts in the small cell (sites, bonds made or broken, spins and random moves), and the best of those in the main cell. HSE06 then relaxed the best few at the charges that might be stable, with further starts where a carrier might settle on one atom. In the main cell the lowest states' energies add r²SCAN's change from that k-point to a 2×2×2 mesh. Charged cells have Kumagai and Oba's correction (Phys. Rev. B 89, 195205), by our own code, with the static permittivity. Band edges are the perfect crystal's in the same functional, a hybrid's from a coarse mesh plus r²SCAN's change to a fine one, and they aren't shifted to the measured gap. As a check of the size, r²SCAN's lowest structures were relaxed again in the large cell. There is no spin–orbit coupling, dispersion term or vibrational energy. Each run's spin is collinear and fixed. Open shells with no net spin were tried only on dangling bonds in a covalent crystal, or where some moments had turned over by themselves. Holes on separate anions were mostly tried only with parallel spins, so their net spin is undecided.", "known_error": "Against 60 measured levels of pairs, most of them in Si and none a deep one in an oxide, this method's HSE06 missed by 0.09 eV on average and by at most 0.42, so close levels or spins may be in the wrong order, and 14 of the 60 came out metastable or at or beyond a band's edge. Against 18 measured binding energies HSE06 missed by 0.21 eV on average and by at most 0.74, nearly always binding too strongly. Other functionals' values weren't checked against measurements. Levels in wide-gap oxides and nitrides are probably less sure, since they move with the share of exact exchange. The large cell moved about 95% of r²SCAN's levels and bindings by 0.09 eV or less, though it tends to move a layered host's further. Searching 61 defects again, with three times the random moves, found a lower state in HSE06 for 5 of them, by 0.2 to 0.5 eV, and at 7 of 183 stable charges.", "definitions": "The two parts are nearest neighbours of their kinds of site, and an interstitial lies beside its partner or on an atom beside it. A binding energy is the separate parts' energy less the pair's, so it's positive where they attract. At a fixed charge the parts share it in the cheapest way that their counted states allow, which may leave a hole (h⁺) or an electron (e⁻) to the crystal. At a given Fermi level each has its own stable charge, and electrons come and go at that level. A neutral defect is the lowest of its neutral state and its charged ones with their carriers given to the crystal, at the band's edge or self-trapped. Each charge has the lowest sites, shape and spin that were found for it, so a level may join states on unlike sites. Levels are thermodynamic. Stable charges, structures and unlabelled values are HSE06's. A level at or just beyond an edge is of a localised state, and may lie inside the real gap, above all where HSE06's is too narrow. Another functional's values are for the same charges, from its own valence band, and may lie outside its own gap. They're left out where no such state was obtained in it, or its lowest isn't counted. A state isn't counted if a carrier has over 30% of its weight spread on the far half of the atoms, so shallow, hydrogen-like levels are missing, and such a donor or acceptor shows as charged across the gap. Nor is one in which the host breaks down at an extreme charge, by joining its anions with more holes than the parts bring or by further atoms leaving their sites, though most that have a milder charge's shape do count, as do most pairs with v_O at +2. Such states weren't searched in full. A state's energy is its cell's less the perfect cell's, with its electrons exchanged at the valence band's top and no reservoir for its atoms. Its nearest atoms are in Å from its middle. An atom's moment is the spin in its share of the cell, which can be a neighbour's dangling bond's. A small v is a vacancy.", "notes_with_values_in_HSE06_unless_they_name_another_method": ["Some of these results are doubtful; see the notes after them."], "band_gap_eV": {"HSE06": 3.14, "r2SCAN": 2.6}, "binding_energies": {"at_fixed_charge": [{"reaction": "Cl_C(+3) + H_i(+1) → Cl_C–H_i(+4)", "binding_eV": {"HSE06": -0.91, "r2SCAN": -0.88, "r2SCAN_in_the_large_cell": -0.86}}, {"reaction": "Cl_C(+3) + H_i(-1) → Cl_C–H_i(+2)", "binding_eV": {"HSE06": 2.42, "r2SCAN": 2.37, "r2SCAN_in_the_large_cell": 2.38}}, {"reaction": "Cl_C(+2) + H_i(-1) → Cl_C–H_i(+1)", "binding_eV": {"HSE06": 1.99, "r2SCAN": 1.91, "r2SCAN_in_the_large_cell": 1.9}}, {"reaction": "Cl_C(+1) + H_i(-1) → Cl_C–H_i(0)", "binding_eV": {"HSE06": 1.56, "r2SCAN": 1.53, "r2SCAN_in_the_large_cell": 1.54}}, {"reaction": "Cl_C(0) + H_i(-1) → Cl_C–H_i(-1)", "binding_eV": {"HSE06": 1.06, "r2SCAN": 1.04, "r2SCAN_in_the_large_cell": 1.06}}], "by_fermi_level_in_HSE06": [{"fermi_level": "the valence band's top", "reaction": "Cl_C(+3) + H_i(+1) → Cl_C–H_i(+4)", "binding_eV": {"HSE06": -0.91}}, {"fermi_level": "mid-gap", "reaction": "Cl_C(+3) + H_i(+1) + 2 e⁻ → Cl_C–H_i(+2)", "binding_eV": {"HSE06": 2.02}}, {"fermi_level": "the conduction band's bottom", "reaction": "Cl_C(-1) + H_i(-1) → Cl_C–H_i(-1) + e⁻", "binding_eV": {"HSE06": 0.73}}], "between_neutral_defects_in_HSE06": {"binding_eV": {"HSE06": 2.87}, "with_their_carriers_in_the_crystal": []}}, "stable_charges_in_HSE06": [4, 2, 1, 0, -1], "charge_transition_levels": [{"transition": "(+4/+2)", "above_valence_band_eV": {"HSE06": 0.1, "r2SCAN": -0.28, "r2SCAN_in_the_large_cell": -0.28}, "below_conduction_band_in_HSE06_eV": 3.04}, {"transition": "(+2/+1)", "above_valence_band_eV": {"HSE06": 2.26, "r2SCAN": 1.78, "r2SCAN_in_the_large_cell": 1.81}, "below_conduction_band_in_HSE06_eV": 0.88}, {"transition": "(+1/0)", "above_valence_band_eV": {"HSE06": 2.62, "r2SCAN": 2.15, "r2SCAN_in_the_large_cell": 2.13}, "below_conduction_band_in_HSE06_eV": 0.52}, {"transition": "(0/-1)", "above_valence_band_eV": {"HSE06": 3.01, "r2SCAN": 2.52, "r2SCAN_in_the_large_cell": 2.5}, "below_conduction_band_in_HSE06_eV": 0.13}], "levels_of_metastable_charges_between": [{"transition": "(+4/+3)", "above_valence_band_eV": {"HSE06": 1.64}, "below_conduction_band_in_HSE06_eV": 1.5}], "parts_alone": {"Cl_C": {"stable_charges_in_HSE06": [3, 2, 1, 0, -1], "charge_transition_levels": [{"transition": "(+3/+2)", "above_valence_band_eV": {"HSE06": 1.83, "r2SCAN": 1.32, "r2SCAN_in_the_large_cell": 1.33}, "below_conduction_band_in_HSE06_eV": 1.31}, {"transition": "(+2/+1)", "above_valence_band_eV": {"HSE06": 2.19, "r2SCAN": 1.77, "r2SCAN_in_the_large_cell": 1.77}, "below_conduction_band_in_HSE06_eV": 0.95}, {"transition": "(+1/0)", "above_valence_band_eV": {"HSE06": 2.52, "r2SCAN": 2.04, "r2SCAN_in_the_large_cell": 2.02}, "below_conduction_band_in_HSE06_eV": 0.62}, {"transition": "(0/-1)", "above_valence_band_eV": {"HSE06": 2.81, "r2SCAN": 2.4, "r2SCAN_in_the_large_cell": 2.4}, "below_conduction_band_in_HSE06_eV": 0.33}]}, "H_i": {"stable_charges_in_HSE06": [1, -1], "charge_transition_levels": [{"transition": "(+1/-1)", "above_valence_band_eV": {"HSE06": 1.77, "r2SCAN": 1.34, "r2SCAN_in_the_large_cell": 1.34}, "below_conduction_band_in_HSE06_eV": 1.37}], "levels_of_metastable_charges_between": [{"transition": "(+1/0)", "above_valence_band_eV": {"HSE06": 2.34, "r2SCAN": 1.88, "r2SCAN_in_the_large_cell": 1.88}, "below_conduction_band_in_HSE06_eV": 0.8}, {"transition": "(0/-1)", "above_valence_band_eV": {"HSE06": 1.2, "r2SCAN": 0.81, "r2SCAN_in_the_large_cell": 0.8}, "below_conduction_band_in_HSE06_eV": 1.94}]}}, "states": [{"method": "HSE06, with r²SCAN's change to the finer mesh in its energy", "charge": 4, "stable_for_fermi_levels_eV": [0.0, 0.1], "net_spin_μB": 0, "structure": "One H lies between the sites, with 1 C at 1.10 Å. One Cl lies on a 4-fold site of C, with 1 H at 2.05 Å and 4 Si at 2.25 to 2.75 Å. Those two atoms are 2.05 Å apart. Of the host's other atoms, these have drawn together: Si–Si from 3.08 to 2.53 Å, Si–Si from 3.08 to 2.51 Å, Si–Si from 3.08 to 2.57 Å and Si–C from 3.15 to 2.09 Å.", "energy_eV": {"HSE06": -843.171}, "of_which_Kumagai_Oba_correction_eV": 2.872, "nearest_atoms": ["H 0.10 0.70 -0.74", "Cl -0.10 -0.70 0.74", "C -0.11 1.16 -1.71", "Si -0.11 -0.75 -2.01", "Si 1.54 2.08 -1.12", "Si -0.10 -2.80 1.55", "Si -1.93 0.38 1.54", "Si 1.74 0.39 1.54", "Si -1.71 2.05 -1.11", "C 1.45 2.02 0.77"], "next_state_found": {"method": "HSE06, with r²SCAN's change to the finer mesh in its energy", "higher_by_eV": {"HSE06": 0.14}, "net_spin_μB": 0, "structure": "One Cl lies on a 4-fold site of C, with 4 Si at 2.26 to 2.39 Å. One H lies between the sites, with 1 C at 1.12 Å. Those two atoms are 3.05 Å apart."}}, {"method": "HSE06, with r²SCAN's change to the finer mesh in its energy", "charge": 3, "stable_for_fermi_levels_eV": null, "net_spin_μB": 1, "structure": "One H lies between the sites, with 1 C at 1.11 Å. One Cl lies on a 4-fold site of C, with 1 H at 2.02 Å and 4 Si at 2.24 to 2.72 Å. Those two atoms are 2.02 Å apart. Of the host's other atoms, these have drawn together: Si–Si from 3.08 to 2.54 Å, Si–Si from 3.08 to 2.54 Å and Si–C from 3.15 to 2.14 Å. Its largest moments, in μB, are 0.32 on Si.", "energy_eV": {"HSE06": -841.527}, "of_which_Kumagai_Oba_correction_eV": 1.722}, {"method": "HSE06, with r²SCAN's change to the finer mesh in its energy", "charge": 2, "stable_for_fermi_levels_eV": [0.1, 2.26], "net_spin_μB": 0, "structure": "One H lies between the sites, with 1 Si at 1.47 Å. One Cl lies on a 4-fold site of C, with 4 Si at 2.25 to 2.50 Å. Those two atoms are 3.96 Å apart.", "energy_eV": {"HSE06": -842.962}, "of_which_Kumagai_Oba_correction_eV": 0.849, "nearest_atoms": ["H 0.00 1.85 0.72", "Cl 0.00 -1.85 -0.72", "Si 0.00 0.49 0.15", "Si -1.53 2.61 -0.04", "Si 1.54 2.62 -0.04", "C 1.56 2.61 1.87", "C -1.56 2.61 1.87", "C 0.00 3.52 -0.70", "Si 1.83 -2.91 0.07", "Si -1.83 -2.91 0.07", "C 0.00 -0.08 1.90", "Si 0.00 -1.85 -3.03", "C 1.60 0.83 -0.71", "C -1.59 0.82 -0.71", "Si 0.00 3.49 2.48", "Si -1.56 0.83 2.51", "Si 1.56 0.83 2.51"], "next_state_found": {"method": "HSE06, with r²SCAN's change to the finer mesh in its energy", "higher_by_eV": {"HSE06": 0.22}, "net_spin_μB": 0, "structure": "One Cl lies on a 4-fold site of C, with 4 Si at 2.26 to 2.47 Å. One H lies between the sites, with 1 Si at 1.47 Å. Those two atoms are 3.94 Å apart."}}, {"method": "HSE06, with r²SCAN's change to the finer mesh in its energy", "charge": 1, "stable_for_fermi_levels_eV": [2.26, 2.62], "net_spin_μB": 1, "structure": "One H lies between the sites, with 1 Si at 1.47 Å. One Cl lies on a 4-fold site of C, with 4 Si at 2.21 to 2.51 Å. Those two atoms are 3.96 Å apart. Its largest moments, in μB, are 0.35 on Si.", "energy_eV": {"HSE06": -840.705}, "of_which_Kumagai_Oba_correction_eV": 0.252, "nearest_atoms": ["H -1.60 -0.92 0.71", "Cl 1.60 0.92 -0.71", "Si -0.42 -0.24 0.14", "Si -1.51 -2.64 -0.04", "Si -3.05 0.02 -0.04", "C -1.49 -2.66 1.87", "C -3.05 0.05 1.87", "C -3.06 -1.76 -0.70", "Si 3.40 -0.11 0.06", "Si 1.60 0.92 -2.95", "C 0.07 0.04 1.90", "C 0.07 -1.80 -0.71", "C -1.53 0.96 -0.71", "Si -3.03 -1.74 2.48", "Si 1.59 3.28 0.15", "Si 0.05 -1.76 2.51", "Si -1.50 0.94 2.51"], "next_state_found": {"method": "HSE06, with r²SCAN's change to the finer mesh in its energy", "higher_by_eV": {"HSE06": 0.09}, "net_spin_μB": 1, "structure": "One Cl lies on a 4-fold site of C, with 4 Si at 2.22 to 2.49 Å. One H lies between the sites, with 1 Si at 1.47 Å. Those two atoms are 3.93 Å apart. Its largest moments, in μB, are 0.32 on Si."}}, {"method": "HSE06, with r²SCAN's change to the finer mesh in its energy", "charge": 0, "stable_for_fermi_levels_eV": [2.62, 3.01], "net_spin_μB": 0, "structure": "One Cl lies on a 4-fold site of C, with 4 Si at 2.21 to 2.62 Å. One H lies between the sites, with 1 Si at 1.48 Å. Those two atoms are 3.93 Å apart. Of the host's other atoms, these have drawn together: Si–Si from 3.08 to 2.50 Å, Si–Si from 3.08 to 2.48 Å and Si–Si from 3.08 to 2.48 Å.", "energy_eV": {"HSE06": -838.082}, "of_which_Kumagai_Oba_correction_eV": 0, "nearest_atoms": ["Cl 0.00 0.00 1.96", "H 0.00 0.00 -1.96", "Si 0.00 0.00 -0.49", "Si 0.00 -1.79 -2.49", "Si 1.55 0.89 -2.49", "Si -1.54 0.89 -2.49", "C 0.00 1.80 -3.11", "C 1.57 -0.91 -3.11", "C -1.57 -0.91 -3.12", "Si 1.80 1.05 2.69", "Si -1.81 1.05 2.69", "C 0.00 -1.85 -0.58", "C -1.60 0.92 -0.57", "C 1.60 0.92 -0.57", "Si 0.00 -2.46 2.84"], "next_state_found": {"method": "HSE06, with r²SCAN's change to the finer mesh in its energy", "higher_by_eV": {"HSE06": 0.06}, "net_spin_μB": 0, "structure": "One H lies between the sites, with 1 Si at 1.48 Å. One Cl lies on a 4-fold site of C, with 4 Si at 2.21 to 2.64 Å. Those two atoms are 3.96 Å apart. Of the host's other atoms, these have drawn together: Si–Si from 3.08 to 2.44 Å and Si–Si from 3.08 to 2.44 Å."}}, {"method": "HSE06, with r²SCAN's change to the finer mesh in its energy", "charge": -1, "stable_for_fermi_levels_eV": [3.01, 3.14], "net_spin_μB": 1, "structure": "One Cl lies on a 4-fold site of C, with 4 Si at 2.16 to 2.62 Å. One H lies between the sites, with 1 Si at 1.49 Å. Those two atoms are 3.89 Å apart. Of the host's other atoms, these have drawn together: Si–Si from 3.08 to 2.50 Å, Si–Si from 3.08 to 2.48 Å and Si–Si from 3.08 to 2.48 Å. Its largest moments, in μB, are 0.31 on Si.", "energy_eV": {"HSE06": -835.069}, "of_which_Kumagai_Oba_correction_eV": 0.023, "nearest_atoms": ["Cl -0.01 0.01 1.94", "H 0.01 -0.01 -1.94", "Si 0.00 -0.01 -0.45", "Si 0.01 -1.79 -2.49", "Si 1.55 0.88 -2.48", "Si -1.53 0.88 -2.49", "C 0.01 1.80 -3.11", "Si -1.77 1.02 2.67", "C 1.58 -0.91 -3.12", "C -1.56 -0.91 -3.12", "C 0.01 -1.85 -0.58", "C -1.59 0.92 -0.58", "C 1.60 0.92 -0.57", "Si 2.01 1.16 2.78", "Si 0.01 -2.46 2.83"]}, {"method": "HSE06, with r²SCAN's change to the finer mesh in its energy", "charge": -2, "stable_for_fermi_levels_eV": null, "net_spin_μB": 0, "structure": "One Cl lies on a 4-fold site of C, with 4 Si at 2.14 to 2.64 Å. One H lies between the sites, with 1 Si at 1.50 Å. Those two atoms are 3.86 Å apart. Of the host's other atoms, these have drawn together: Si–Si from 3.08 to 2.47 Å, Si–Si from 3.08 to 2.50 Å, Si–Si from 3.08 to 2.48 Å, Si–Si from 3.08 to 2.49 Å and Si–Si from 3.08 to 2.48 Å, and 1 more pairs.", "energy_eV": {"HSE06": -831.899}, "of_which_Kumagai_Oba_correction_eV": 0.285}, {"method": "HSE06, with r²SCAN's change to the finer mesh in its energy", "charge": -3, "stable_for_fermi_levels_eV": null, "net_spin_μB": 1, "structure": "One Cl lies on a 4-fold site of C, with 4 Si at 2.30 to 2.61 Å. One H lies between the sites, with 1 Si at 1.52 Å. Those two atoms are 3.83 Å apart. Of the host's other atoms, these have drawn together: Si–Si from 3.08 to 2.50 Å, Si–Si from 3.08 to 2.50 Å, Si–Si from 3.08 to 2.49 Å, Si–Si from 3.08 to 2.50 Å and Si–Si from 3.08 to 2.50 Å, and 1 more pairs. Its largest moments, in μB, are 0.28 on Si.", "energy_eV": {"HSE06": -827.991}, "of_which_Kumagai_Oba_correction_eV": 0.936}], "search": {"charges_tried": [-4, -3, -2, -1, 0, 1, 2, 3, 4, 5, 6], "r2SCAN_relaxations_in_the_small_cell": 694, "r2SCAN_relaxations_in_the_main_cell": 71, "HSE06_relaxations": 18}, "host_crystal": {"lattice": "relaxed in r²SCAN", "primitive_cell_Å": ["3.0775 0.0000 0.0000", "-1.5388 2.6652 0.0000", "0.0000 0.0000 10.0765"], "atoms_Å": ["Si 0.0000 0.0000 10.0762", "Si 0.0000 0.0000 5.0380", "Si 0.0000 1.7768 2.5194", "Si 1.5388 0.8884 7.5577", "C 0.0000 0.0000 1.8885", "C 0.0000 0.0000 6.9268", "C 0.0000 1.7768 4.4143", "C 1.5388 0.8884 9.4526"], "static_permittivity_in_r2SCAN_xx_yy_zz": [9.7, 9.7, 10.4], "supercells": {"small": {"atoms": 96, "nearest_image_Å": 10.7}, "main": {"atoms": 160, "nearest_image_Å": 12.3, "matrix": [[0, 4, 0], [2, -1, -1], [-5, -2, 0]], "k_point": [0.188, 0.145, 0.25]}, "large": {"atoms": 320, "nearest_image_Å": 15.9}}}, "notes_on_the_results": {"notes_with_values_in_HSE06_unless_they_name_another_method": ["Cl_C–H_i(+4) has a charge correction of 2.9 eV, so its energy is less sure.", "Cl_C(+1) has another spin within 0.1 eV, so its spin is undecided."]}, "run_times": ["search of many r²SCAN relaxations, four at a time, in the small cell, 16 runs (96 to 97 atoms): 561 to 1,353 s each on 16 vCPUs (AMD EPYC, Intel Xeon).", "r²SCAN relaxation, in the main cell, 72 runs: 28 to 123 s each on 8 vCPUs (AMD EPYC, Intel Xeon).", "HSE06 band edges, in the primitive cell (8 atoms): 8 s on 32 vCPUs (AMD EPYC).", "r²SCAN band edges, in the primitive cell, 2 runs (8 atoms): 6 to 10 s each on 32 vCPUs (AMD EPYC).", "HSE06 relaxation, in the main cell, 19 runs: 5 to 13 s each on one H100.", "r²SCAN single point, in the main cell on 2×2×2 k-points, 32 runs: 32 to 94 s each on 16 vCPUs (AMD EPYC, Intel Xeon).", "r²SCAN single point, in the main cell, 12 runs: 21 to 56 s each on 8 vCPUs (AMD EPYC).", "r²SCAN relaxation, in the large cell: 31 s on 32 vCPUs (AMD EPYC).", "r²SCAN relaxation, in the large cell, 6 runs: 5 to 7 s each on one H100."]}